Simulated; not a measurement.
{"formula": "Sr7GeN6", "space_group": "Pbcn", "property": "effective masses", "method": {"name": "r²SCAN without spin–orbit coupling or phonons, as the bare bands' conductivity masses, averaged over each edge's carriers at 300 K", "program": "The DFT code and BoltzTraP2 26.3.1", "known_error": "We have no test on bands as narrow as its holes', whose masses depend strongly on the functional, and whose real carriers often hop as small polarons, while in our tests the electrons' masses of 12 semiconductors were 8% off HSE06's."}, "notes": ["A carrier's mass is the harmonic mean over directions.", "The distance to the next band is the least at one k-point, among the states within 0.1 eV of the edge.", "Coordinates of k are in the reciprocal axes of the conventional cell.", "The remaining notes are on the crystal's structure and ground state.", "The gap in r²SCAN is typically 20 to 30% too narrow, by our tests."], "caution": "Some of these results are doubtful; see the notes after them.", "structure": {"cell": {"a": 11.555, "b": 6.565, "c": 13.832}, "sites": [["Sr", "4c", 0, 0.0624, 0.25], ["Sr", "8d", 0.0383, 0.2367, 0.5211], ["Sr", "8d", 0.205, 0.3914, 0.1228], ["Sr", "8d", 0.2253, 0.3555, 0.8741], ["Ge", "4c", 0, 0.5725, 0.25], ["N", "8d", 0.0448, 0.4043, 0.3559], ["N", "8d", 0.1264, 0.2572, 0.7091], ["N", "8d", 0.1661, 0.0945, 0.9975]], "relaxed_in": "r²SCAN", "starting_structure": "a measured one from the Crystallography Open Database"}, "values": {"electron_mass_mₑ": 0.32, "electron_masses_by_direction_mₑ": {"along b": 0.3, "along c": 0.32, "along a": 0.34}, "electron_density_of_states_mass_mₑ": 0.31, "effective_density_of_conduction_states_at_300_K_per_cm3": 4.3e+18, "conduction_bottom_at": "Γ", "distance_to_the_next_conduction_band_eV": 0.79, "hole_mass_mₑ": 7.6, "hole_masses_by_direction_mₑ": {"along c": 4.2, "along b": 12, "along a": 13}, "hole_density_of_states_mass_mₑ": 12, "effective_density_of_valence_states_at_300_K_per_cm3": 9.8e+20, "valence_top_at": "near k = (0.25, 0.37, 0)", "distance_to_the_next_valence_band_eV": 0.0}, "ground_state": {"method": "r²SCAN", "program": "dft", "energy_above_hull_meV_per_atom": 0, "magnetic_order": "none"}, "notes_on_the_results": {"notes": ["HSE06 puts the valence top near k = (0, 0.33, 0), so the holes' masses may differ from these."]}, "run_times": {"this_property": ["r²SCAN single point with band energies, 6 runs (56 atoms, 8 k-points): from 27 s (bands at 18 k-points) to 3.2 min (bands at 320 k-points) on 16 vCPUs (AMD EPYC), summing to 12 min.", "r²SCAN single point with band energies (56 atoms, 8 k-points, bands at 1 k-point): 45 s on 4 vCPUs (AMD EPYC).", "BoltzTraP2, band interpolation and Boltzmann transport (56 atoms, 23 bands, 301 irreducible k-points): 14 s on 4 vCPUs (AMD EPYC).", "Together these used 3.4 vCPU-hours."]}}